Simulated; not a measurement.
{"formula": "LaZrNbN3", "space_group": "P2_1/m", "property": "band gap", "method": {"name": "HSE06, without phonons or spin–orbit coupling", "program": "dft", "known_error": "In our tests HSE06 closed several narrow gaps, of up to 0.3 eV, and an optical one of 0.75 eV. A zero can also be false where the real crystal has a lower symmetry."}, "notes": ["The calculation keeps the crystal's symmetry, so it could miss a gap that needs orbitals or charges to order, or atoms to pair."], "structure": {"cell": {"a": 5.788, "b": 3.328, "c": 8.59, "beta": 103.38}, "sites": [["La", "2e", 0.1444, 0.25, 0.1915], ["Zr", "2e", 0.732, 0.25, 0.4504], ["Nb", "2e", 0.3798, 0.25, 0.8637], ["N", "2e", 0.0665, 0.25, 0.6536], ["N", "2e", 0.5334, 0.25, 0.6505], ["N", "2e", 0.7363, 0.25, 0.0152]], "relaxed_in": "r²SCAN", "starting_structure": "a calculated one from the Alexandria database"}, "values": {"band_gap_eV": 0.0}, "ground_state": {"method": "r²SCAN", "program": "dft", "energy_above_hull_meV_per_atom": 18, "band_gap_eV": 0.0, "magnetic_order": "none"}, "run_times": {"this_property": ["HSE06 single point with band energies (12 atoms, 96 k-points, bands at 11 k-points): 21 s on 16 vCPUs (AMD EPYC).", "HSE06 single point (12 atoms, 96 k-points): 17 s on 16 vCPUs (AMD EPYC).", "Together these used 10 vCPU-minutes."]}}